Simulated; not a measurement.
{"formula": "CrPd6Ag", "space_group": "P4/mmm", "property": "magnetic ground state among collinear orders", "method": {"name": "r²SCAN", "program": "dft", "known_error": "On metals of V to Ni other than oxides and halides in our tests, it told rightly whether a magnet has a net moment or is an antiferromagnet in 82 of 96, made strong magnets' net moments 14% too large on average, and gave moments to 13 of 22 that have no magnetic order. Its competing phases and elements may have used any of our builds. Put on one zero, their energies agreed within 0.13 meV per atom in nine of ten, but about one magnetic run in fifty ended in another state."}, "notes": ["The moments are spins alone, and a site's is that within a sphere whose radius is about 0.4 of its atom's shortest bond.", "r²SCAN puts the magnetic metals Cr, Fe and Co too low in energy beside many of their compounds, so one that has been made can seem unstable, most of all where that element is among its competing phases.", "Plain r²SCAN's moments in the antiferromagnetic metals that we tested were about right where the measured ones are large, but 1 to 2 μB too high where those are about 2 μB or less. Plain r²SCAN also gives moments, small or large, to many metals that have no magnetic order."], "caution": "Some of these results are doubtful; see the notes after them.", "values": {"magnetic_order": "antiferromagnetic", "kind_of_order_is_decided_in_this_method": true, "net_moment_μB_per_formula_unit": 0.0, "site_moments_μB": {"Cr": [3.29, -3.29]}, "list_of_orders": [{"order": "the ground state's order (spins opposed in all of the Cr–Cr pairs at 3.93 Å and all at 7.82 Å)", "energy_meV_per_magnetic_atom": -138}, {"order": "spins opposed in all of the Cr–Cr pairs at 3.93 Å and none at 7.82 Å", "energy_meV_per_magnetic_atom": -121}, {"order": "spins opposed in half of the Cr–Cr pairs at 3.93 Å and none at 7.82 Å", "energy_meV_per_magnetic_atom": -54}, {"order": "spins opposed in half of the Cr–Cr pairs at 3.93 Å and all at 7.82 Å", "energy_meV_per_magnetic_atom": -47}, {"order": "parallel spins", "energy_meV_per_magnetic_atom": 0}]}, "structure": {"cell": {"a": 3.927, "c": 7.821}, "sites": [["Cr", "1a", 0, 0, 0], ["Pd", "1c", 0.5, 0.5, 0], ["Pd", "1d", 0.5, 0.5, 0.5], ["Pd", "4i", 0, 0.5, 0.2417], ["Ag", "1b", 0, 0, 0.5]], "relaxed_in": "r²SCAN", "starting_structure": "a calculated one from the Alexandria database"}, "ground_state": {"method": "r²SCAN", "program": "dft", "energy_above_hull_meV_per_atom": 5}, "notes_on_the_results": {"notes": ["By their coarse meshes of k-points, the list's energies can be several meV off.", "Spins are opposed in all of the Cr–Cr pairs at 3.93 Å and in none at 5.55 Å. The spins form alternating (111) layers, 2.6 Å apart.", "This is the lowest state found from six collinear starts. The list's distances and energies, per Cr, are from rougher runs with fewer k-points, on the structure relaxed from parallel spins. With the full k-points, and relaxed only where that promised a gain, this state lies 131 meV per Cr below parallel spins. Relaxing this order promised next to no gain, so its structure is the one to which the parallel start relaxed. The list leaves out further states, from −6.7 up."]}}